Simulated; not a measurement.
{"formula": "Bi2MgTe4", "space_group": "R-3m", "property": "band gap under pressure", "method": {"name": "r²SCAN+rVV10, from cells of slightly less and more volume with the shape and atoms relaxed, at 0 K", "program": "dft", "known_error": "In our tests of r²SCAN on nine mostly stiff crystals without moments, the gap's dE/d ln V was on average 1.0 eV from the measured one and its dE/dP 7 meV per GPa, though a soft crystal's error per GPa can be many times that."}, "notes": ["Its molecules, chains or layers are only weakly bound to one another, so the modulus, and any slope per GPa, is rough.", "The remaining notes are on the crystal's structure and ground state.", "The ground state's two gaps alone don't show whether spin–orbit coupling has inverted the bands.", "Without spin–orbit coupling, the gap in r²SCAN+rVV10 of a compound of Pb, Bi or Po can be far wider than the real one, as it is in PbTe and Bi₂Te₃.", "With spin–orbit coupling a gap in r²SCAN+rVV10 is usually too narrow, unless the bands are inverted, so it needn't be nearer the real one than the gap without."], "caution": "Some of these results are doubtful; see the notes after them.", "structure": {"cell": {"a": 4.337, "c": 42.497}, "sites": [["Bi", "6c", 0, 0, 0.2455], ["Mg", "3a", 0, 0, 0], ["Te", "6c", 0, 0, 0.1282], ["Te", "6c", 0, 0, 0.3714]], "relaxed_in": "r²SCAN+rVV10", "starting_structure": "a calculated one from the Alexandria database"}, "values": {"gap_slope_with_pressure_meV_per_GPa": -207, "gap_slope_with_log_volume_eV": 6.26, "least_direct_gap_slope_with_log_volume_eV": 2.84, "hydrostatic_bulk_modulus_GPa": 30.2}, "ground_state": {"method": "r²SCAN+rVV10", "program": "dft", "energy_above_hull_meV_per_atom": 12, "band_gap_eV": 1.02, "band_gap_with_spin_orbit_eV": 0.22, "magnetic_order": "none"}, "notes_on_the_results": {"notes": ["With 2% less and more volume (steps of 0.02 in ln V), and the shape and atoms relaxed, the pressure changes by +0.67 and −0.54 GPa, which is a bulk modulus of 30.2 GPa. Each 1% of volume changes a by 0.23% and c by 0.53%.", "The r²SCAN+rVV10 gap changes by −124 meV when squeezed and by +126 meV when stretched, so dE/d ln V is 6.26 eV and dE/dP is −207.2 meV per GPa.", "The least direct gap changes by −56 meV when squeezed and by +57 meV when stretched, so its dE/d ln V is 2.84 eV and its dE/dP is −94.1 meV per GPa.", "Spin–orbit coupling more than halves the gap in r²SCAN+rVV10, so these values, which leave it out, may be far off."]}, "run_times": {"this_property": ["r²SCAN+rVV10 relaxation in a fixed cell, 7 runs (7 atoms, 196 k-points): from 9 s (1 step) to 17 s (4 steps) on 16 vCPUs (Intel Xeon), summing to 86 s.", "r²SCAN+rVV10 single point with band energies, 3 runs (7 atoms, bands at 25 k-points): from 13 s (98 k-points) to 17 s (49 k-points) on 4 vCPUs (Intel Xeon), summing to 45 s.", "Together these used 26 vCPU-minutes."]}}